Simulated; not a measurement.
{"formula": "MnNi4Ga", "space_group": "C2/m", "property": "magnetocrystalline anisotropy and orbital moments", "method": {"name": "r²SCAN with spin–orbit coupling, in the projected form, by second variation, summed by tetrahedra", "program": "dft", "known_error": "On 20 ferromagnetic metals in our tests, given their measured structures and orders, it had the measured easy direction for 16 and the anisotropy constant within a factor of two for 10, but another order can reverse its sign. r²SCAN has no unique form for spins that can tilt. On 60 random magnets with small cells, in the DFT code but with smearing, older PAW data and coarser k-meshes, the spin–orbit part in its multicollinear form, which we trust less, differed from the projected form's by a median of 21%, and had the other sign for 6. In the projected form, second variation came within 10% of self-consistent runs for 56 of the 58 of those that had both."}, "notes": ["The anisotropy is for 0 K, and includes the dipolar energy. We haven't tested the orbital moments against measurements.", "An element's sites are numbered as they come in the structure.", "The remaining notes are on the crystal's structure and ground state.", "r²SCAN can give a metal moments that are too large, or that the real one lacks, and can choose the wrong order."], "structure": {"cell": {"a": 4.283, "b": 7.699, "c": 4.287, "beta": 105.47}, "sites": [["Mn", "2a", 0, 0, 0], ["Ni", "4g", 0, 0.3328, 0], ["Ni", "4h", 0, 0.1675, 0.5], ["Ga", "2d", 0, 0.5, 0.5]], "relaxed_in": "r²SCAN", "starting_structure": "a calculated one from the Alexandria database"}, "values": {"anisotropy_constant_MJ_per_m3": 0.57, "anisotropy_energy_meV_per_magnetic_atom": 0.24, "easy_axis": "[3 0 −1]", "hard_axis": "b", "direction_is_clear_of_the_k_point_error": true, "orbital_moments_μB": {"spins along [3 0 −1]": {"Mn": 0.017, "Ni1": 0.028, "Ni2": 0.017}, "spins along [0.55 0 1]": {"Mn": 0.018, "Ni1": 0.015, "Ni2": 0.01}}}, "ground_state": {"method": "r²SCAN", "program": "dft", "energy_above_hull_meV_per_atom": 79, "magnetic_order": "antiferromagnetic"}, "notes_on_the_results": {"notes": ["In the calculated order, spins are parallel out to 4.28 Å, and opposed in all of the Mn–Mn pairs at 4.40 Å and in none at 5.19 Å. The real crystal's pattern can be another.", "Spin–orbit coupling is added to the collinear state by second variation. In r²SCAN the spin moments within atomic spheres are Mn ±3.47, Ni1 ±0.34, Ni2 ±0.20 μB. The magnetic atoms are taken to be those of Mn.", "The easiest direction is [3 0 −1]. Spins along [0.55 0 1] cost 0.244 meV per magnetic atom more, and along b, the hardest, 0.284. The barrier between the first two is K = 0.57 MJ/m³, to within about 0.03 from the k-points and how they are summed.", "In meV per magnetic atom, the energy along [0.55 0 1] less that along [3 0 −1] is made of +0.254 from spin–orbit coupling in second variation with smearing, −0.024 from removing the smearing and +0.014 from the dipolar fields between the atoms (without a sample's shape). Half the change in each element's spin–orbit energy is Mn −0.065, Ni +0.311, Ga +0.004. That splits what two elements cause together equally between them, and would add up to the first part if second order were exact.", "Orbital moments are means over a site's atoms, projected on orthogonalised (Löwdin) atomic orbitals, in second variation, and positive where parallel to the atom's spin.", "The dipolar part is summed over the spin density of the run without spin–orbit coupling. It leaves out each atom's field on itself, taking an atom to be all the points that lie nearest to it. With touching spheres as the atoms, it would be +0.013 meV per magnetic atom, in place of +0.014.", "In its projected form, r²SCAN sees the spin density only along the direction that is being tested, so a tilt of the spins away from that direction has no exchange field.", "The finest k-mesh has 2,560 points. The directions' energies are summed on it by tetrahedra, which have no smearing but converge more slowly with the k-mesh. The density, the spin and orbital moments and the elements' shares have a Gaussian smearing of 0.1 eV. The PAW data and the cutoff, of 528 eV, are the defaults of the DFT code."]}, "run_times": {"this_property": ["r²SCAN single point (12 atoms, 320 k-points, spin-polarised): 31 s on 8 vCPUs (Intel Xeon).", "NumPy and SciPy, dipolar sum over the spin density: 4 s on 8 vCPUs (Intel Xeon).", "r²SCAN single point with force-theorem magnetic anisotropy, continued from the converged state (12 atoms, 320 k-points, 2,560-point k-mesh for the non-self-consistent bands, spin-polarised): 11 min on 8 vCPUs (Intel Xeon).", "Together these used 96 vCPU-minutes."]}}